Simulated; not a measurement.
{"formula": "MnPd", "space_group": "P4/mmm", "property": "relaxed structure and ground state", "method": {"name": "B3LYP", "program": "dft", "in_general": "The crystal is relaxed with density functional theory in a plane-wave PAW code, using B3LYP, a hybrid functional that was fitted to molecules, with a fifth of exact exchange, with spin. DFT starts from a learned potential's guess (PET-MAD or PET-OMat) where that lies near the starting structure, and from the starting structure too where the guess goes far. A few collinear magnetic orders are tried wherever a moment survives, and the relaxation keeps the starting symmetry unless such an order lowers it. All this is at 0 K, for perfectly ordered crystals, without zero-point energy, spin–orbit coupling, a Hubbard U or long-range dispersion forces. Here r²SCAN relaxes each crystal first and searches its magnetic orders. B3LYP then relaxes it again on a coarser k-mesh, and its energy is corrected to the usual mesh by the change that r²SCAN shows between the two. In HSE06, where we tested it, that leaves an error of about 2 meV per atom in an insulator, and up to 20 in a metal. Where both functionals give a crystal no moments and a gap of over 0.15 eV, and r²SCAN shows that the coarser mesh displaces its structure, that is corrected in the same way.", "caveats": ["In a magnetic alloy or element, B3LYP has several states of the d orbitals, and one of lower symmetry may lie below this one. In our tests in HSE06 one did in four of eight such metals, by 0.04 to 0.21 eV per atom. Opposed spins can themselves lower the symmetry and reach such a state, so the difference between the two orders may be off by as much."]}, "notes": ["In a magnetic alloy or element, B3LYP has several states of the d orbitals, and one of lower symmetry may lie below this one. In our tests in HSE06 one did in four of eight such metals, by 0.04 to 0.21 eV per atom. Opposed spins can themselves lower the symmetry and reach such a state, so the difference between the two orders may be off by as much.", "B3LYP began from r²SCAN's result, and ran on a coarser k-mesh. Its energy is corrected to the usual mesh by the change that r²SCAN shows between the two, which in a metal leaves it uncertain by 5 to 20 meV per atom."], "structure": {"cell": {"a": 2.961, "c": 3.619}, "sites": [["Mn", "1a", 0, 0, 0], ["Pd", "1d", 0.5, 0.5, 0.5]], "relaxed_in": "B3LYP", "starting_structure": "a calculated one from the Materials Project", "before_relaxation": {"space_group": "Pm-3m", "cell": {"a": 3.11}, "sites": [["Mn", "1a", 0, 0, 0], ["Pd", "1b", 0.5, 0.5, 0.5]]}}, "values": {"volume_Å3_per_atom": 15.86, "density_g_per_cm3": 8.45, "formation_energy_eV_per_atom": -0.7, "band_gap_eV": 0.0, "magnetic_order": "antiferromagnetic", "net_spin_moment_μB_per_formula_unit": 0.0, "largest_atomic_spin_moment_μB": 4.35}, "measured": ["Measured at an unlisted temperature: a = 2.877 Å and c = 3.585 Å (Philosophical Magazine, Serie 8 16, 1063, 1967; COD 1522067). The relaxed volume is 6.9% larger."], "notes_on_the_results": {"notes": ["Relaxed MnPd: space group P4/mmm, 2 atoms in the primitive cell, 15.86 Å³ per atom, 8.45 g/cm³", "The crystal began in space group Pm-3m with 2 atoms in the primitive cell, and lost some of that symmetry.", "Neighbours: Mn has 8 Pd at 2.77 Å and 4 Mn at 2.96 Å [cuboctahedron]. Pd has 8 Mn at 2.77 Å and 4 Pd at 2.96 Å [cuboctahedron].", "Formation energy: −0.700 eV per atom, from antiferromagnetic δ-Mn (space group Im-3m, not its usual form) and fcc Pd (space group Fm-3m, ferromagnetic in the lowest state that our search found in B3LYP, unlike the real metal).", "Magnetism: antiferromagnetic, with no net moment. Spins are opposed in all of the Mn–Mn pairs at 2.96 Å and in none at 3.62 Å. The spins form alternating (110) layers, 2.1 Å apart. The moments within atomic spheres, whose radii are about 0.4 of each atom's shortest bond and so grow with it, are Mn ±4.35 μB. r²SCAN searched the magnetic orders from six collinear starts, and its best with opposed spins was then relaxed in B3LYP, as were parallel spins. In B3LYP it lies 123 meV per Mn below them, give or take 40 on these k-meshes. In r²SCAN itself, the best order with opposed spins lies 170 meV per Mn below parallel spins.", "r²SCAN had relaxed the crystal to 14.69 Å³ per atom.", "Band gap (B3LYP): none, so it is a metal."]}, "run_times": {"this_calculation": ["r²SCAN single point, 12 runs (spin-polarised): from 2 s (2 atoms, 500 k-points) to 59 s (8 atoms, 512 k-points, light settings) on 4 vCPUs, summing to 4.0 min.", "r²SCAN relaxation, 4 runs (spin-polarised): from 16 s (4 atoms, 640 k-points, 3 steps) to 65 s (2 atoms, 6,750 k-points, 4 steps) on 4 vCPUs (Intel Xeon), summing to 3.0 min.", "r²SCAN relaxation, 2 runs (4 atoms, spin-polarised, 4 steps): 11 s (15×15×15 k-mesh) and 22 s (3,528 k-points) on 16 vCPUs (Intel Xeon).", "B3LYP single point, 4 runs (spin-polarised): from 72 s (2 atoms, 2,048 k-points) to 4.8 min (4 atoms, 1,024 k-points) on 16 vCPUs, summing to 10 min.", "B3LYP relaxation, 2 runs (spin-polarised): 4.3 min (2 atoms, 2,048 k-points, 5 steps) and 22 min (4 atoms, 1,024 k-points, 8 steps) on 16 vCPUs.", "Together these used 10 vCPU-hours."]}}